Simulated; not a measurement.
{"formula": "Zr2WNi", "space_group": "P4/mmm", "property": "plasma frequency and Fermi velocity", "method": {"name": "r²SCAN", "program": "The DFT code and BoltzTraP2 26.3.1", "known_error": "In our tests on 28 metals, its plasma frequencies missed the measured ones by 13% in the median and were mostly too high, most of all in the magnets Fe and FeSn, at 1.7 and 2.6 times the measured."}, "notes": ["BoltzTraP2 interpolated the bands from 660 irreducible k-points. The sums over the Fermi surface are at 300 K, without spin–orbit coupling. The plasma frequency is Drude's, unscreened. All electrons are taken to have one mean free path λ, which isn't calculated. Correlations that make electrons heavier are left out."], "structure": {"cell": {"a": 3.301, "c": 6.459}, "sites": [["Zr", "2g", 0, 0, 0.2534], ["W", "1c", 0.5, 0.5, 0], ["Ni", "1d", 0.5, 0.5, 0.5]], "relaxed_in": "r²SCAN", "starting_structure": "a calculated one from the Alexandria database"}, "values": {"plasma_frequency_eV": 4.69, "rms_fermi_velocity_1e5_m_per_s": 4.34, "resistivity_times_mean_free_path_1e-16_ohm_m2": 10.3, "lowest_plasma_frequency_eV": 4.3, "highest_plasma_frequency_eV": 4.87, "resistivity_times_mean_free_path_along_best_axis_1e-16_ohm_m2": 9.12, "resistivity_times_mean_free_path_along_worst_axis_1e-16_ohm_m2": 13.8}, "ground_state": {"method": "r²SCAN", "program": "dft", "energy_above_hull_meV_per_atom": 199, "magnetic_order": "none"}, "notes_on_the_results": {"notes": ["The plasma frequency is 4.87 eV in the ab plane and 4.30 along c, with a root mean square of 4.69. On their own k-mesh, these sums have 0.79 states per eV and atom at the Fermi level.", "The resistivity times λ is 9.12 × 10⁻¹⁶ Ω m² in the ab plane and 13.8 along c, with a harmonic mean of 10.3."]}, "run_times": {"this_property": ["r²SCAN single point with band energies, 5 runs (4 atoms, 576 k-points): from 12 s (bands at 108 k-points) to 39 s (bands at 660 k-points) on 4 vCPUs (Intel Xeon), summing to 2.3 min.", "BoltzTraP2, band interpolation and Boltzmann transport, 3 runs (4 atoms, 5 bands): from 6 s (108 irreducible k-points) to 6 s (660 irreducible k-points) on 4 vCPUs (AMD EPYC), summing to 18 s.", "Together these used 11 vCPU-minutes."]}}